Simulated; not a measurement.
{"formula": "KTaO3", "space_group": "Pm-3m", "property": "the elastic constants, and the bulk, shear and Young's moduli, in HSE06", "method": {"name": "small strains in HSE06, starting from the crystal as relaxed in HSE06", "program": "dft", "run_in": "HSE06", "as_run": ["The DFT code strained the relaxed crystal in HSE06. Its stresses are corrected for a coarse k-mesh by runs of r²SCAN."], "in_general": "The crystal is relaxed in HSE06, with D3 dispersion if its ground state is in HSE06+D3 or has layers, chains or molecules, and strained slightly along each independent direction, in its magnetic order. Each cell's atoms are relaxed on a coarse k-mesh, and r²SCAN's change of stress on a fine one corrects for that, except in magnetic, correlated or nearly gapless insulators. The moduli are Hill's means at 0 K. The DFT code relaxes the crystal and each strained cell's atoms, and gives the stresses. Our own scripts combine them and fit the constants."}, "notes": ["The DFT code strained the relaxed crystal in HSE06. Its stresses are corrected for a coarse k-mesh by runs of r²SCAN."], "values": {"bulk_modulus_in_HSE06_in_GPa": 212, "shear_modulus_in_HSE06_in_GPa": 137, "Young's_modulus_in_HSE06_in_GPa": 338}, "structure": {"cell": {"a": 3.986}, "sites": [["K", "1a", 0, 0, 0], ["Ta", "1b", 0.5, 0.5, 0.5], ["O", "3c", 0, 0.5, 0.5]], "relaxed_in": "HSE06", "starting_structure": "a measured one from the Crystallography Open Database"}, "notes_on_the_results": {"notes": ["Elastic constants in GPa (atoms relaxed under strains of about 1%): C₁₁ = 466, C₁₂ = 85.1, C₄₄ = 110.", "A polycrystal, by Hill's mean: bulk modulus 212 GPa, shear modulus 137 GPa, Young's modulus 338 GPa, Poisson's ratio 0.23.", "Held at the hybrid's lattice and not its own, and with its atoms relaxed, r²SCAN gives a bulk modulus of 212 GPa and a shear modulus of 136 GPa."]}, "run_times": {"this_calculation": ["r²SCAN relaxation in a fixed cell for the elastic constants, 3 runs (5 atoms, 250 k-points, 1 step): 3 to 4 s each on 4 vCPUs (AMD EPYC), summing to 11 s.", "HSE06 relaxation in a fixed cell for the elastic constants, 2 runs (5 atoms, 5×5×5 k-mesh, 1 step): 9 to 14 s each on 16 vCPUs.", "r²SCAN single point for the elastic constants, 4 runs (5 atoms): from 1 s (5×5×5 k-mesh) to 2 s (250 k-points) on 4 vCPUs (AMD EPYC), summing to 7 s.", "Together these used 7.3 vCPU-minutes."]}}